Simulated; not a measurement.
{"formula": "Co2FeSi", "space_group": "Fm-3m", "property": "Raman spectrum", "method": {"name": "harmonic modes at Γ, from force constants by displacements in r²SCAN", "program": "The DFT code, with our own scripts for the modes and their symmetries", "known_error": "In our tests on 8 metals, half of 23 measured Raman lines were met within 2.1%, but three were 13 to 15% off."}, "notes": ["The lines' areas aren't calculated.", "Scattering by magnons is left out.", "The k-points can move a metal's low modes far: in our tests a denser mesh raised one by half in one metal, and made a large imaginary one real in another.", "The remaining notes are on the crystal's structure and ground state.", "r²SCAN can give a metal moments that are too large, or that the real one lacks, and can choose the wrong order."], "caution": "Some of these results are doubtful; see the notes after them.", "structure": {"cell": {"a": 5.6}, "sites": [["Co", "8c", 0.25, 0.25, 0.25], ["Fe", "4a", 0, 0, 0], ["Si", "4b", 0.5, 0.5, 0.5]], "relaxed_in": "r²SCAN", "starting_structure": "a calculated one from the Materials Project"}, "values": {"lines_allowed_by_symmetry": 1, "strongest_line_cm-1": 273, "strongest_line_percent_of_area": null, "strongest_line_efficiency_1e-9_per_cm_per_sr": null, "total_efficiency_1e-9_per_cm_per_sr": null, "lines": [{"frequency_cm-1": 273, "symmetry": "T2g", "kinetic_energy_and_motion": "Co 100%"}], "optical_modes_by_where_symmetry_allows_them": {"Raman": "T2g", "infrared": "2T1u"}}, "ground_state": {"method": "r²SCAN", "program": "dft", "energy_above_hull_meV_per_atom": 0, "magnetic_order": "ferromagnetic"}, "notes_on_the_results": {"notes": ["In r²SCAN the crystal has no gap, so any laser would be in resonance.", "A separate calculation of its harmonic spectrum, by frozen waves, found no imaginary mode at its own wavevectors."]}, "run_times": {"this_property": ["r²SCAN finite-difference Γ-point phonons with their ground state (4 atoms, 17×17×17 k-mesh, spin-polarised): 56 s on 16 vCPUs (AMD EPYC)."]}}